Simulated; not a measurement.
{"formula": "V2RuRh", "space_group": "Amm2", "property": "magnetic ordering temperature, exchange couplings and magnons", "method": {"name": "r²SCAN linear response, with a classical Monte Carlo", "program": "The DFT code and UppASD 6.0.2"}, "notes": ["The spins are turned slightly, with all the electrons free to relax, and the energy is mapped on E = −Σ J e·e over pairs of unit vectors, so a positive J favours parallel spins.", "The Curie–Weiss temperature is much rougher than an ordering temperature, and can have the wrong sign where couplings compete.", "A coupling's neighbours are the number of such pairs that an atom of its first site has, on average.", "An element's sites are numbered as they come in the structure.", "The remaining notes are on the crystal's structure and ground state.", "r²SCAN can give a metal moments that are too large, or that the real one lacks, and can choose the wrong order."], "caution": "Some of these results are doubtful; see the notes after them.", "structure": {"cell": {"a": 4.078, "b": 6.711, "c": 7.872}, "sites": [["V", "2a", 0, 0, 0], ["V", "2a", 0, 0, 0.4404], ["V", "2b", 0.5, 0, 0.1951], ["V", "2b", 0.5, 0, 0.758], ["Ru", "4d", 0, 0.2228, 0.7236], ["Rh", "4e", 0.5, 0.2176, 0.4756]], "relaxed_in": "r²SCAN", "starting_structure": "a calculated one from the Open Quantum Materials Database"}, "values": {"curie_temperature_K": 84, "mean_field_temperature_K": 120, "curie_weiss_temperature_K": -18, "model_keeps_the_order": true, "magnon_bandwidth_meV": 174, "spin_wave_stiffness_meV_Å2": 972, "exchange_stiffness_pJ_per_m": 1.4, "mean_spins_with_what_they_induce_μB": {"V1": 0.75, "V3": 0.53, "V4": 0.32}, "chief_couplings": [{"pair": "V1–V3", "distance_Å": 2.55, "neighbours": 2, "spins": "opposed", "J_meV": -9.2}, {"pair": "V1–V4", "distance_Å": 2.79, "neighbours": 2, "spins": "parallel", "J_meV": 3.9}, {"pair": "V3–V4", "distance_Å": 3.39, "neighbours": 2, "spins": "opposed", "J_meV": -1.4}, {"pair": "V3–V4", "distance_Å": 3.44, "neighbours": 1, "spins": "opposed", "J_meV": -1.2}, {"pair": "V3–V4", "distance_Å": 5.34, "neighbours": 2, "spins": "opposed", "J_meV": -2.4}, {"pair": "V1–V1", "distance_Å": 4.08, "neighbours": 2, "spins": "parallel", "J_meV": -6.8}, {"pair": "V1–V1", "distance_Å": 8.16, "neighbours": 2, "spins": "parallel", "J_meV": 2.9}, {"pair": "V3–V3", "distance_Å": 4.08, "neighbours": 2, "spins": "parallel", "J_meV": -1.5}, {"pair": "V3–V3", "distance_Å": 5.17, "neighbours": 4, "spins": "parallel", "J_meV": 2.4}]}, "ground_state": {"method": "r²SCAN", "program": "dft", "energy_above_hull_meV_per_atom": 22, "magnetic_order": "ferrimagnetic"}, "notes_on_the_results": {"notes": ["In this calculation it is a metal. The moment on V2 (0.18 μB) counts as induced, and not as a spin. Induced moments are by Hirshfeld's partitioning. The spins of V4 are given the atoms' own moments, by Hirshfeld's partitioning, since the DFT code's figure for the moment that turns with each is much smaller, or of the other sign. The magnons depend on that choice, and are rough.", "All of one atom's couplings add up to: V1 +36.2, V3 +32.6, V4 +19.8 meV. In such a sum each counts as positive where it favours this order. The model fades them out between 12 and 24 Å, and each sum is of the faded ones, though the chief couplings are given whole. Couplings that aren't listed change these sums markedly. In the model, parallel spins lie 17 meV per spin above this order, with the structure held.", "In the model this order is stable against every small turn, so no spiral, canting or other order lies lower.", "Moments this small change their size as they turn, which the model leaves out, so the temperatures may be wrong by a factor of two or more. Couplings that oppose this order cancel 35% of those that favour it. The Monte Carlo's figure is sensitive to errors in that share. In a ferrimagnet the Curie–Weiss temperature describes only the susceptibility far above the transition, and says little about the transition itself.", "The magnons are from linear spin-wave theory without anisotropy. Their stiffness is the geometric mean of three principal values that run from 430 to 2400 meV Å². The stiffness is for the crystal's own net moment, which is 0.74 times the sum of the model's spins. The higher magnons would be broadened by the electrons' spin flips. The model holds these small moments at a fixed size, so its magnons may be far off.", "The response is on a k-mesh of 1,000 points, with a smearing of 0.1 eV.", "A metal's distant couplings converge slowly. In our test on 142 metals of up to 16 atoms, by the force theorem, a k-mesh 1.5 times as fine, with the couplings faded out by 36 Å, changed the mean-field temperature by a median 1%. It changed those stiffnesses and magnon speeds that we would give as values by a median 3%, and one in ten by over 14%, and it reversed the order's stability against small turns in 9 of the metals."]}, "run_times": {"this_property": ["r²SCAN single point (8 atoms, 128 k-points, spin-polarised, light settings): 12 s on 4 vCPUs (AMD EPYC).", "r²SCAN single point with exchange couplings (8 atoms, 1,000 k-points, spin-polarised): 18 min on 16 vCPUs (Intel Xeon).", "UppASD, classical Heisenberg Monte Carlo temperature scan with the model's ground state and spin waves (3 spins and 2,441 couplings per cell, supercells of some thousands of spins): 6.4 min on 4 vCPUs (AMD EPYC).", "Together these used 5.2 vCPU-hours."]}}